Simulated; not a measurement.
{"formula": "ScTi5", "space_group": "P-62m", "property": "relaxed structure and formation energy", "method": {"name": "r²SCAN", "program": "dft", "known_error": "On alloys and other crystals with few anions or none in our tests, it missed measured formation enthalpies by 0.05 eV per atom and volumes by 1.5% on average. Its competing phases and elements may have used one too. Put on one zero, their energies agreed within 0.13 meV per atom in nine of ten, but about one magnetic run in fifty ended in another state."}, "notes": ["A learned potential took the relaxation's first steps, and DFT finished it. No distortion of lower symmetry was looked for, except any that an order of spins or orbitals brings, so the crystal may be unstable against one.", "The hull is built from a list of measured and predicted phases of these elements, in the same method. Most of those were relaxed by a learned potential and then loosely by DFT, which in a few left the potential's cell as it was.", "In our tests the cohesive energies of 22 transition metals missed by 0.4 eV per atom on average, and a compound carries its elements' errors in proportion.", "The states at the Fermi level are averaged over about 0.1 eV.", "A label such as Ti1 counts that element's sites, in the structure's order.", "The formation energy is relative to hcp Sc (ferromagnetic in r²SCAN, unlike the real metal; the moments lower that metal by about 40 meV per Sc atom) and ω-Ti (lower in r²SCAN than its usual form).", "Our list of phases has no other structure of this formula, so none was compared."], "caution": "Some of these results are doubtful; see the notes after them.", "structure": {"cell": {"a": 5.202, "c": 4.684}, "sites": [["Sc", "1a", 0, 0, 0], ["Ti", "2c", "1/3", "2/3", 0], ["Ti", "3g", 0.3516, 0, 0.5]], "relaxed_in": "r²SCAN", "before_relaxation": {"source": "a calculated one from the Open Quantum Materials Database", "space_group": "P-62m", "cell": {"a": 5.178, "c": 4.654}, "sites": [["Sc", "1a", 0, 0, 0], ["Ti", "2c", "1/3", "2/3", 0], ["Ti", "3g", 0.3541, 0, 0.5]]}}, "values": {"formation_energy_eV_per_atom": 0.049, "energy_above_hull_meV_per_atom": 49, "cohesive_energy_eV_per_atom": 4.53, "band_gap_eV": 0.0, "states_at_fermi_level_per_eV_per_atom": 0.8, "unenhanced_sommerfeld_coefficient_mJ_per_K2_per_mol_of_atoms": 1.89, "density_g_per_cm3": 4.3, "volume_Å3_per_atom": 18.29, "magnetic_order": "antiferromagnetic", "kind_of_order_is_decided_in_this_method": false, "net_moment_μB_per_formula_unit": 0.0, "dimensions_of_bonding": 3, "is_polar": false, "nearest_neighbours_Å": {"Ti–Ti": 2.89, "Sc–Ti": 2.97}, "neighbours": {"Sc": "12 Ti (6 at 2.97 and 6 at 3.00 Å) [anticuboctahedron]", "Ti1": "9 Ti (6 at 2.89 and 3 at 3.00 Å) and 3 Sc at 3.00 Å [anticuboctahedron]", "Ti2": "10 Ti (4 at 2.89, 4 at 2.92 and 2 at 3.17 Å) and 2 Sc at 2.97 Å [anticuboctahedron]"}, "lowest_mixture_of_other_formulas": [{"formula": "Ti", "share_of_atoms": 0.833}, {"formula": "Sc", "share_of_atoms": 0.167}], "energy_above_that_mixture_meV_per_atom": 49}, "notes_on_the_results": {"notes": ["The relaxed crystal is itself among the listed phases, one built by analogy with a form of ScHf₅.", "The magnetic order is undecided, since the lowest states are too close to rank with confidence. DFT often gives a metal weak moments that the real one lacks, so this one's may not be real."]}, "run_times": {"relaxation_and_ground_state": ["The learned potential PET-MAD, first guess at the structure, which DFT may not use (6 atoms): 18 s on 4 vCPUs (AMD EPYC).", "r²SCAN single point, 12 runs: from 8 s (6 atoms, 392 k-points, light settings) to 78 s (6 atoms, 392 k-points, spin-polarised, light settings) on 4 vCPUs (AMD EPYC), summing to 6.5 min.", "r²SCAN single point (6 atoms, 1,100 k-points, spin-polarised): 28 s on 16 vCPUs (AMD EPYC).", "r²SCAN relaxation (6 atoms, 392 k-points, 6 steps): 20 s on 4 vCPUs (AMD EPYC).", "r²SCAN single point with band energies (6 atoms, 1,100 k-points, bands at 260 k-points, spin-polarised): 31 s on 16 vCPUs (AMD EPYC).", "Together these used 44 vCPU-minutes."]}}